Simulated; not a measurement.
{"formula": "LaSi3", "space_group": "P6_3/mmc", "property": "orbital make-up of the electronic states", "method": {"name": "r²SCAN, with Löwdin's projections of the states", "program": "our DFT code", "known_error": "In our tests on 61 crystals, our DFT code and VASP agreed within 0.05 eV on a centre and 1 point on a share nine times in ten, but another choice of orbitals often changes a share by 10 to 60% of itself, and typically moves a centre by 0.1 eV, or by 0.3 for an early metal's d and 0.7 for a metal's p."}, "notes": ["Our DFT code projects the states on free atoms' orbitals, made orthogonal by Löwdin's method, and our own script averages over energy, so counts and shares are approximate.", "A shell's centre is the mean energy of the middle 80% of its filled states, over all its element's atoms, and its marks are the means around their 10% and 90% points. Its count includes its share of the bonds, so a formally empty shell has one too.", "Energies are from the Fermi level, and states are counted down to −12 eV, or −17 for La 5d and Si 3p. A shell may have gaps between its marks, so its centre is a mean and needn't be a level. Weight in a distant band can pull a mark far out, and the centre too.", "Densities of states are of both spins, and are converged to about 5%, except beside narrow peaks and in dips. Those at the Fermi level are averaged over about 0.1 eV, so beside a steep edge they take in its tail.", "The rest of the states lies in shells that aren't named, such as most elements' outer s, or in no orbital, as between the atoms. Most metals' empty p shells aren't projected on, so their neighbours' counts and shares take in part of that weight.", "The d shell of La is wide enough to take in part of the neighbours' states, so its weight in the filled states and at the Fermi level can be too high.", "The f shell of La is empty in the free atom, so its count is mixed in from other states, and its weight in the filled states and at the Fermi level depends much on the projection."], "values": {"filled_shells": {"La 5d": {"electrons_per_atom": 2.3, "centre_eV": -3.45, "lower_mark_eV": -7.9, "upper_mark_eV": -0.7}, "La 4f": {"electrons_per_atom": 0.3, "centre_eV": -1.41, "lower_mark_eV": -4.7, "upper_mark_eV": -0.2}, "Si 3p": {"electrons_per_atom": 2.6, "centre_eV": -4.18, "lower_mark_eV": -9.8, "upper_mark_eV": -1.0}}, "states_at_the_fermi_level_per_eV_per_atom": 0.34, "mean_states_per_eV_per_atom_in_ranges_from_the_fermi_level": {"−1.5 to 0 eV": 0.36, "−0.3 to 0 eV": 0.33, "0 to 0.3 eV": 0.36, "0 to 1.5 eV": 0.54}, "shares_at_the_fermi_level_percent": {"Si 3p": 46, "La 5d": 25, "La 4f": 11, "the rest": 17}, "states_at_the_fermi_level_per_eV_per_atom_of_its_element": {"La 5d": 0.33, "La 4f": 0.15, "Si 3p": 0.21}}, "structure": {"cell": {"a": 6.343, "c": 4.554}, "sites": [["La", "2c", "1/3", "2/3", 0.25], ["Si", "6h", 0.8693, 0.7386, 0.25]], "relaxed_in": "r²SCAN", "starting_structure": "a calculated one from the Alexandria database"}, "ground_state": {"method": "r²SCAN", "program": "our DFT code", "energy_above_hull_meV_per_atom": 143, "magnetic_order": "none"}, "notes_on_the_results": {"notes": ["Within 1.5 eV of the Fermi level the density of states, per eV and atom and averaged over about 0.1 eV, is highest (0.90) at +1.45 eV. Within 1.5 eV of the Fermi level it is lowest (0.20) at the lower end of that range."]}, "run_times": {"this_property": ["Our DFT code, r²SCAN single point with density of states (8 atoms, 392 k-points, 2,160-point k-mesh for the density of states): 48 s on 4 vCPUs (Intel Xeon)."]}}